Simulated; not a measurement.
{"material": "amorphous Ta₃₉Zr₃₁Hf₃₀ oxide", "family": "amorphous high-κ oxides", "design": {"base": "Ta", "second": "Zr", "second_percent": 31, "third": "Hf", "third_percent": 30, "fourth": null, "fourth_percent": 0, "nitrogen": 0}, "nominal_atomic_percent": {"Hf": 9.39, "O": 68.7, "Ta": 12.21, "Zr": 9.7}, "method": "One cell of this glass, which learned potentials quenched from the melt and DFT then relaxed. One cell's values scatter about the glass's. Springs kept the hot anions from pairing. So fast a quench leaves more disorder than a real glass has, and the composition may really crystallise or unmix. VASP then calculated the cells in r²SCAN+rVV10 at one k-point, without spin. A cell counts as relaxed if no force is over 0.15 eV/Å. A learned potential proposes how the ions follow a strain or a field, and directions in which it slides are pinned. That can leave one cell's modulus a fifth too high. The moduli are Voigt's averages, an upper bound. Neighbours are counted within 1.32 times the cation's usual distance to its three nearest anions, and their means are over the cations. The mean bond length averages each kind of bond's median. The formation energy is from the elements' crystals and molecules, whose runs had their own cutoff and k-meshes, with no correction. The electrons' responses are plain r²SCAN's. The spectrum is of independent electrons on a finer mesh, with the empty bands raised by HSE06's shift. Tauc's line is fitted where α is 30,000 to 200,000 per cm, and no gap is given where it ends well below the cells' lowest transitions. The index is at 633 nm, from ε∞ in a finite field, with that spectrum's dispersion.", "check_against_measurements": {"summary": "Against measurements on dense films and bulk glasses of oxides and oxynitrides, this method's mean error, and its root-mean-square error in a change, were: density 1% low and 5% (45 cases); Young's modulus 18% low and 21% (29 cases); index 1% high and 3% (34 cases); dielectric constant κ 3% low and 37% (76 cases); Tauc gap 13% low and 23% (31 cases, and 1 with no value). Over amorphous materials of all sorts, they were 1% high and 2% for 50 bond lengths, and 1% high and 13% for 53 coordination numbers. No formation energy or thermal conductivity was compared.", "properties": {"density": {"bar": "met", "least_change_taken_as_resolved": "12%"}, "Young's modulus": {"bar": "missed, with an error in a change of 21% (23% among films), against a bar of 11% and 64% for predicting no change", "least_change_taken_as_resolved": "26%"}, "refractive index": {"bar": "missed, with an error in a change of 4.1% among films, against a bar of 3.5% and 19% for predicting no change", "least_change_taken_as_resolved": "7%"}, "dielectric constant κ": {"bar": "missed, with an error in a change of 37% (45% among films), against a bar of 15% and 90% for predicting no change", "least_change_taken_as_resolved": "57%"}, "Tauc gap": {"bar": "missed, with an error in a change of 23%, against a bar of 9% and 39% for predicting no change", "least_change_taken_as_resolved": "26%"}, "mean bond length": {"bar": "missed, with an error in a change of 2.7% among films, against a bar of 2% and 22% for predicting no change", "least_change_taken_as_resolved": "4%"}, "mean coordination number": {"bar": "missed, with an error in a change of 13% (15% among films), against a bar of 10% and 69% for predicting no change", "least_change_taken_as_resolved": "17%"}}}, "known_limit": "In the comparison with measurements, five of nine films with much La or Zr had a calculated κ of 1.6 to 1.8 times the measured one, though two of LaLuO₃ had a third too little. So a rise in κ that comes from adding either may not be real.", "atoms_in_the_cell": {"Hf": 9, "O": 68, "Ta": 12, "Zr": 10}, "density_g_per_cm3": 7.514, "youngs_modulus_gpa": 122.956, "mean_coordination": 6.29, "mean_bond_length_angstrom": 2.065, "formation_energy_ev_per_atom": -3.412, "static_dielectric_constant": 19.876, "refractive_index": 2.127, "tauc_gap_ev": 4.897, "bulk_modulus_gpa": 97.161, "shear_modulus_gpa": 47.691, "electronic_dielectric_constant": 4.363, "hse06_gap_between_levels_at_gamma_ev": 4.801, "failures": [], "structure_from_the_learned_potential": {"cubic_cell_side_angstrom": 10.875, "positions_angstrom": {"Hf": [[1.631, 9.727, 6.649], [2.698, 10.265, 2.934], [7.47, 2.249, 0.849], [4.745, 10.753, 0.254], [3.981, 1.408, 8.437], [7.828, 5.294, 6.219], [9.002, 5.788, 2.439], [9.735, 0.62, 5.695], [3.63, 4.973, 6.382]], "O": [[2.193, 8.835, 4.576], [8.543, 8.001, 10.514], [6.001, 6.381, 10.296], [9.159, 5.428, 0.448], [4.295, 0.845, 2.279], [0.738, 6.252, 4.842], [0.351, 9.406, 10.682], [4.185, 10.318, 9.263], [4.576, 9.491, 3.524], [2.355, 0.591, 7.568], [4.552, 3.836, 2.374], [7.924, 4.076, 2.289], [10.523, 2.275, 4.642], [8.97, 7.038, 6.043], [3.816, 6.343, 4.933], [5.778, 0.923, 7.728], [3.639, 9.086, 6.754], [0.235, 8.33, 6.973], [5.814, 8.603, 8.255], [6.851, 2.181, 2.84], [3.075, 9.926, 0.879], [0.825, 3.934, 10.848], [2.236, 2.623, 1.864], [5.794, 4.742, 5.704], [7.239, 9.64, 3.044], [9.797, 4.654, 6.256], [7.747, 3.369, 4.909], [7.697, 5.986, 4.188], [8.261, 7.661, 2.25], [8.273, 9.176, 8.353], [6.277, 3.749, 0.256], [5.838, 5.923, 2.232], [8.645, 0.868, 4.024], [9.009, 10.381, 0.704], [7.477, 3.595, 7.493], [6.313, 8.476, 5.576], [8.274, 1.09, 7.14], [0.833, 10.813, 2.371], [0.574, 10.712, 5.404], [2.561, 3.756, 4.672], [1.469, 1.161, 10.553], [1.094, 6.667, 10.755], [7.495, 6.324, 8.024], [4.167, 1.794, 10.448], [10.862, 6.515, 2.311], [9.761, 4.118, 8.98], [6.594, 0.403, 1.094], [3.899, 6.492, 7.753], [1.583, 4.98, 6.809], [0.13, 10.51, 8.09], [4.374, 3.08, 7.177], [8.547, 9.787, 5.75], [6.155, 9.043, 0.08], [9.404, 2.059, 1.603], [10.122, 4.348, 3.501], [3.502, 4.595, 10.857], [10.068, 1.472, 9.678], [2.021, 8.658, 8.83], [3.692, 7.674, 10.43], [10.106, 8.589, 3.933], [1.944, 8.211, 2.103], [2.753, 0.963, 4.237], [10.352, 6.718, 8.812], [5.057, 2.575, 4.489], [2.267, 2.763, 8.87], [6.227, 0.458, 5.381], [10.616, 2.183, 7.258], [7.619, 1.985, 9.749]], "Ta": [[8.802, 2.505, 8.436], [0.736, 7.648, 3.566], [3.414, 2.518, 3.424], [2.482, 2.992, 0.018], [1.948, 8.3, 0.141], [10.575, 5.316, 10.216], [8.94, 2.668, 3.476], [7.105, 7.581, 9.29], [3.876, 8.197, 8.593], [0.824, 1.405, 8.622], [5.219, 5.158, 0.655], [7.703, 9.192, 1.171]], "Zr": [[6.155, 2.437, 6.299], [6.054, 0.37, 3.398], [8.127, 8.195, 4.478], [0.537, 4.032, 5.1], [4.318, 8.223, 5.042], [10.798, 6.381, 6.818], [6.93, 10.088, 6.952], [10.742, 0.519, 0.84], [10.185, 8.826, 8.939], [6.175, 4.301, 3.581]]}}, "structure_relaxed_by_dft": {"cubic_cell_side_angstrom": 10.849, "positions_angstrom": {"Hf": [[1.648, 9.71, 6.567], [2.688, 10.219, 2.931], [7.405, 2.317, 0.857], [4.756, 10.732, 0.259], [3.988, 1.408, 8.416], [7.785, 5.295, 6.219], [9.0, 5.748, 2.445], [9.727, 0.569, 5.669], [3.593, 4.932, 6.369]], "O": [[2.204, 8.762, 4.571], [8.543, 7.986, 10.523], [5.973, 6.39, 10.272], [9.111, 5.4, 0.454], [4.294, 0.839, 2.271], [0.719, 6.167, 4.843], [0.358, 9.438, 10.608], [4.185, 10.296, 9.24], [4.564, 9.446, 3.514], [2.372, 0.584, 7.52], [4.5, 3.842, 2.378], [7.859, 4.076, 2.28], [10.47, 2.21, 4.597], [8.957, 7.019, 6.045], [3.775, 6.269, 4.888], [5.795, 0.915, 7.735], [3.654, 9.074, 6.715], [0.3, 8.282, 6.945], [5.81, 8.572, 8.228], [6.82, 2.186, 2.851], [3.078, 9.904, 0.873], [0.807, 3.911, 10.832], [2.208, 2.58, 1.865], [5.766, 4.752, 5.703], [7.189, 9.574, 3.043], [9.734, 4.622, 6.263], [7.701, 3.365, 4.914], [7.677, 5.973, 4.183], [8.281, 7.628, 2.268], [8.262, 9.182, 8.36], [6.197, 3.792, 0.253], [5.754, 5.962, 2.267], [8.577, 0.824, 4.009], [9.033, 10.348, 0.807], [7.44, 3.609, 7.492], [6.302, 8.425, 5.573], [8.275, 1.134, 7.096], [0.848, 10.813, 2.331], [0.594, 10.657, 5.289], [2.528, 3.703, 4.7], [1.485, 1.16, 10.485], [1.102, 6.674, 10.734], [7.511, 6.314, 8.031], [4.17, 1.798, 10.434], [0.022, 6.444, 2.292], [9.773, 4.143, 8.948], [6.601, 0.427, 1.088], [3.862, 6.492, 7.701], [1.556, 4.938, 6.831], [0.091, 10.521, 7.918], [4.367, 3.061, 7.154], [8.533, 9.743, 5.754], [6.158, 9.034, 0.067], [9.347, 2.087, 1.581], [10.054, 4.305, 3.532], [3.444, 4.607, 10.844], [10.058, 1.438, 9.593], [2.022, 8.692, 8.815], [3.683, 7.656, 10.4], [10.117, 8.527, 3.938], [1.929, 8.203, 2.097], [2.78, 0.919, 4.251], [10.33, 6.737, 8.808], [5.034, 2.58, 4.492], [2.286, 2.763, 8.833], [6.205, 0.454, 5.377], [10.653, 2.254, 7.192], [7.646, 2.062, 9.744]], "Ta": [[8.803, 2.547, 8.395], [0.763, 7.569, 3.576], [3.396, 2.498, 3.426], [2.476, 2.971, 0.022], [1.948, 8.326, 0.133], [10.561, 5.334, 10.223], [8.868, 2.643, 3.476], [7.11, 7.578, 9.295], [3.872, 8.198, 8.558], [0.85, 1.415, 8.549], [5.145, 5.206, 0.672], [7.708, 9.155, 1.186]], "Zr": [[6.158, 2.427, 6.284], [6.053, 0.35, 3.398], [8.117, 8.153, 4.471], [0.495, 3.952, 5.149], [4.324, 8.15, 5.018], [10.769, 6.337, 6.83], [6.907, 10.056, 6.954], [10.712, 0.584, 0.827], [10.2, 8.842, 8.876], [6.124, 4.32, 3.589]]}}, "run_times": ["melt and quench on the learned potential PET-MAD-S 1.6 (with VASP's single points, to correct its pressure), 6 runs (99 atoms): 5,233 to 12,994 s each on 4 vCPUs (AMD EPYC, Intel Xeon).", "r²SCAN+rVV10 relaxation in VASP, 6 runs (99 atoms): 618 to 1,696 s each on 16 vCPUs (AMD EPYC).", "r²SCAN response to a field in VASP, 4 runs (99 atoms): 1,136 to 3,848 s each on 16 vCPUs (AMD EPYC, Intel Xeon).", "r²SCAN+rVV10 force constants in VASP, 4 runs (99 atoms): 610 to 996 s each on 16 vCPUs (AMD EPYC).", "r²SCAN+rVV10 elastic constants in VASP, 6 runs (99 atoms): 820 to 2,060 s each on 16 vCPUs (AMD EPYC, Intel Xeon).", "HSE06 levels in VASP, 4 runs (99 atoms): 171 to 573 s each on 16 vCPUs (AMD EPYC, Intel Xeon).", "r²SCAN optical spectrum in VASP, 4 runs (99 atoms): 752 to 1,386 s each on 16 vCPUs (AMD EPYC)."]}